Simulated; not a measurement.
{"formula": "K2Mn3O7", "space_group": "P-1", "property": "Bader charges", "method": {"name": "r²SCAN+U (U = 1.7 eV on Mn), with Bader's analysis of the density", "program": "our DFT code", "known_error": "In our tests on over 100 crystals, our DFT code's and VASP's mean charges of an element differed by 0.01 e in the median, and by about 0.3 e at most, in perchlorates, where our DFT code's match a calculation with all the electrons."}, "notes": ["Sites are numbered by element in the order of the structure's list, and are given only where an element's atoms differ by 0.05 e or more.", "A Bader charge is not an oxidation state: in a salt it's usually smaller, and in an alloy it also counts how the atoms share the space.", "Our own script averages the atoms' charges, and gives any maximum of the density on a bond between two like atoms of a non-metal or metalloid to those atoms.", "The remaining notes are on the crystal's structure and ground state.", "In our tests on oxides, the gap in r²SCAN with a U missed measured ones by 0.5 eV on average, and was about as often too wide as too narrow.", "r²SCAN+U can choose the wrong magnetic order, or give one to a crystal that really has none."], "caution": "The crystal's structure or ground state is in some doubt; see the notes after the results.", "values": {"mean_charges_e": {"K": 0.86, "Mn": 1.98, "O": -1.1}, "charges_of_unlike_sites_e": {"O1": -1.06, "O2": -1.06, "O3": -1.12, "O4": -1.14, "O5": -1.05, "O6": -1.13, "O7": -1.12}, "mean_basin_volumes_Å3": {"K": 19.7, "Mn": 6.8, "O": 13.5}}, "structure": {"cell": {"a": 7.044, "b": 7.626, "c": 7.59, "alpha": 109.89, "beta": 99.71, "gamma": 117.62}, "sites": [["K", "2i", 0.1888, 0.1954, 0.3928], ["K", "2i", 0.2491, 0.2941, -0.027], ["Mn", "2i", 0.1406, 0.6425, 0.4201], ["Mn", "2i", 0.2792, 0.7805, 0.8588], ["Mn", "2i", 0.4231, 0.9192, 0.2786], ["O", "2i", 0.0352, 0.3697, 0.2005], ["O", "2i", 0.1241, 0.7911, 0.2784], ["O", "2i", 0.1823, 0.5246, 0.614], ["O", "2i", 0.2496, 0.9067, 0.6788], ["O", "2i", 0.3562, 0.6897, 0.041], ["O", "2i", 0.3844, 0.0462, 0.1082], ["O", "2i", 0.4584, 0.8009, 0.4582]], "relaxed_in": "r²SCAN+U (U = 1.7 eV on Mn)", "starting_structure": "a guess, made by putting other elements into another crystal's structure, and relaxing or resizing it with learned potentials"}, "ground_state": {"method": "r²SCAN+U", "program": "our DFT code", "energy_above_hull_meV_per_atom": 0, "magnetic_order": "ferromagnetic", "kind_of_order_is_decided_in_this_method": false}, "notes_on_the_results": {"notes": ["The remaining notes are on the crystal's structure and ground state.", "The crystal's relaxation moved far from the starting structure.", "The magnetic order is undecided, since the lowest states are too close to rank with confidence.", "The gap depends on the order: in r²SCAN+U and on the same k-points, another state, with opposed spins and no net moment, has a gap that is 0.21 eV wider."]}, "run_times": {"this_property": ["Our DFT code, r²SCAN+U single point with Bader charges (24 atoms, 180 k-points, spin-polarised): 1.8 min on 16 vCPUs (Intel Xeon)."]}}